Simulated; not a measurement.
{"formula": "Cs3Rh2O4", "space_group": "Cmcm", "property": "magnetocrystalline anisotropy and orbital moments", "method": {"name": "r²SCAN with spin–orbit coupling, in the projected form, by second variation, and then self-consistently, without the spins' canting", "program": "dft", "known_error": "Our tests hardly cover such a crystal, and so don't give its error. r²SCAN has no unique form for spins that can tilt. On 60 random magnets with small cells, in the DFT code but with older PAW data and coarser k-meshes, the spin–orbit part in its multicollinear form, which we trust less, differed from the projected form's by a median of 21%, and had the other sign for 6."}, "notes": ["These values belong to the calculated collinear order, which may well not be the real one, and another order would have others.", "With 4d and 5d ions we have set three insulators against measurements, whose sizes are uncertain by a factor of two or three. For SrRu₂O₆ and NaOsO₃ r²SCAN gave the measured easy axis, but a smaller size, by up to about five times, or fifteen with canting left out. For (NH₄)₂ReF₆, with rubidium standing in for its ammonium, it gave about twice the size that a powder's susceptibility suggests, and the other sign.", "The anisotropy is for 0 K, and includes the dipolar energy. We haven't tested the orbital moments against measurements.", "An element's sites are numbered as they come in the structure.", "The remaining notes are on the crystal's structure and ground state.", "r²SCAN can choose the wrong magnetic order, or give one to a crystal that really has none."], "caution": "Some of these results are doubtful; see the notes after them.", "structure": {"cell": {"a": 6.565, "b": 10.421, "c": 11.266}, "sites": [["Cs", "4c", 0, 0.1211, 0.25], ["Cs", "8f", 0, 0.196, 0.5806], ["Rh", "8f", 0, 0.4581, 0.1287], ["O", "8e", 0.3027, 0, 0], ["O", "8g", 0.1989, 0.3996, 0.25]], "relaxed_in": "r²SCAN", "starting_structure": "a guess, made by putting other elements into another crystal's structure, and relaxing or resizing it with learned potentials"}, "values": {"anisotropy_constant_MJ_per_m3": 0.44, "anisotropy_energy_meV_per_magnetic_atom": 0.26, "easy_axis": "b", "hard_axis": "c", "direction_is_clear_of_the_known_error": null, "spin_magnetisation_T": 0.18, "orbital_moments_μB": {"spins along b": {"Rh": 0.029, "O1": 0.005, "O2": 0.009}, "spins along a": {"Rh": 0.1, "O1": 0.006, "O2": 0.002}}}, "ground_state": {"method": "r²SCAN", "program": "dft", "energy_above_hull_meV_per_atom": 5, "magnetic_order": "ferromagnetic", "kind_of_order_is_decided_in_this_method": false}, "notes_on_the_results": {"notes": ["These values may be far off, even in sign, since it is an insulator whose Rh has 4 of one spin's d orbitals, and 1 of the other's, over 80% full.", "Spin–orbit coupling is added to the collinear state by second variation, and then self-consistently. In r²SCAN the spin moments within atomic spheres are Rh 0.84, O1 0.24, O2 0.20 μB. Without spin–orbit coupling, and on a rough k-mesh, the gap is about 0.3 eV. With the coupling, the narrowest in the self-consistent runs is 0.31 eV.", "The easiest direction comes out as b. Spins along a cost 0.263 meV per magnetic atom more, and along c, the hardest, 0.480. The barrier between the first two is K = 0.44 MJ/m³, to within about 0.03 from the k-points and their smearing. In our tests on insulators semilocal functionals have missed by as much as this K, so which direction is easiest is in some doubt.", "In meV per magnetic atom, the energy along a less that along b is made of +0.277 from spin–orbit coupling in second variation, −0.007 from making it self-consistent and −0.006 from the dipolar fields between the atoms (without a sample's shape). Half the change in each element's spin–orbit energy is Cs −0.039, Rh +0.339, O +0.039. That splits what two elements cause together equally between them, and would add up to the first part if second order were exact.", "Orbital moments are means over a site's atoms, projected on orthogonalised (Löwdin) atomic orbitals, in second variation, and positive where parallel to the atom's spin.", "The anisotropy field 2|K|/M would be 6.1 T and the hardness 4.09, but no field, magnetic hardness or energy product is given as a value where μ₀M is under 0.2 T.", "The dipolar part is summed over the spin density of the run without spin–orbit coupling. It leaves out each atom's field on itself, taking an atom to be all the points that lie nearest to it. With touching spheres as the atoms, it would be −0.005 meV per magnetic atom, in place of −0.006.", "In its projected form, r²SCAN sees the spin density only along the direction that is being tested, so a tilt of the spins away from that direction has no exchange field. Symmetry lets the spins cant when they lie along some of these directions. The projected form leaves out the energy of that canting, which can exceed the whole anisotropy, and reverse its sign. Second variation in the multicollinear form, which includes canting but can also give an ion a false anisotropy, above all one of spin ½, would make the whole energy along a less that along b +1.21 meV per magnetic atom, in place of +0.26.", "The finest k-mesh has 504 points, with a smearing of 0.05 eV. The directions are compared by their free energies at that smearing. The PAW data and the cutoff, of 594 eV, are the defaults of the DFT code.", "The remaining notes are on the crystal's structure and ground state.", "The magnetic order is undecided, since the lowest states are too close to rank with confidence.", "Without a U, the gap in r²SCAN of a compound with moments on an open d shell can be several times too narrow.", "The ground state leaves out spin–orbit coupling, which is strong on Rh, and can change or remove the moments, and with them the order and any gap."]}, "run_times": {"this_property": ["r²SCAN single point (18 atoms, 63 k-points, spin-polarised): 11 s on 16 vCPUs (Intel Xeon).", "NumPy and SciPy, dipolar sum over the spin density: 9 s on 16 vCPUs (Intel Xeon).", "r²SCAN single point with force-theorem magnetic anisotropy, continued from the converged state (18 atoms, 63 k-points, 504-point k-mesh for the non-self-consistent bands, spin-polarised): 2.3 min on 16 vCPUs (Intel Xeon).", "r²SCAN+SOC single point, 3 runs (18 atoms, 504 k-points, non-collinear): 3.7 to 4.5 min each on 16 vCPUs (Intel Xeon), summing to 12 min.", "r²SCAN single point with force-theorem magnetic anisotropy (18 atoms, 63 k-points, 504-point k-mesh for the non-self-consistent bands, spin-polarised): 4.4 min on 16 vCPUs (Intel Xeon).", "Together these used 5.1 vCPU-hours."]}}